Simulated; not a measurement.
{"formula": "C2H9N9O", "space_group": "P-1", "property": "relaxed structure and formation energy", "method": {"name": "r²SCAN+rVV10", "program": "dft", "known_error": "On molecular and organic crystals with hydrogen in our tests, none with a Hubbard U, it put 14 formation energies 0.1 eV per atom below their measured enthalpies, and made volumes 5% too small, on average. Its competing phases and elements may have used any of our builds. Put on one zero, their energies agreed within 0.13 meV per atom in nine of ten, but about one magnetic run in fifty ended in another state."}, "notes": ["The hull is built from a list of measured and predicted phases of these elements, in the same method. Most of those were relaxed by a learned potential and then loosely by DFT, which in a few left the potential's cell as it was.", "The formation energy leaves out zero-point energy, which matters with so much hydrogen, and in our tests those of compounds rich in N–H bonds lay 0.06 to 0.19 eV per atom below their measured enthalpies.", "The cohesive energy is relative to free atoms, and not to free molecules.", "An organic compound can lie far above the hull and still keep, since its bonds change only over high barriers.", "The groups are judged by their atoms' distances, and leave out bonds to metals.", "A label such as C1 counts that element's sites, in the structure's order.", "The formation energy is relative to graphite, H₂ molecules, O₂ molecules and N₂ molecules.", "Our list of phases has no other structure of this formula, so none was compared.", "In a crystal of molecules, the gap in r²SCAN+rVV10 was typically 35 to 45% narrower than by G₀W₀ in our tests."], "structure": {"cell": {"a": 6.58, "b": 6.541, "c": 9.128, "alpha": 72.51, "beta": 71.17, "gamma": 68.64}, "sites": [["C", "2i", 0.2178, 0.1406, 0.1415], ["C", "2i", 0.2666, 0.5016, 0.4657], ["H", "2i", 0.1059, 0.0912, 0.6597], ["H", "2i", 0.1405, 0.4175, 0.7045], ["H", "2i", 0.1707, 0.7592, 0.5747], ["H", "2i", 0.2987, 0.8156, 0.3684], ["H", "2i", 0.2877, 0.6107, 0.1273], ["H", "2i", 0.3453, 0.2725, 0.3311], ["H", "2i", 0.3719, 0.0407, 0.6563], ["H", "2i", 0.3794, 0.0759, 0.9055], ["H", "2i", 0.4405, 0.5012, 0.8717], ["O", "2i", 0.3776, 0.0645, 0.2106], ["N", "2i", 0.0031, 0.7658, 0.7976], ["N", "2i", 0.0338, 0.238, 0.9555], ["N", "2i", 0.1068, 0.7086, 0.9161], ["N", "2i", 0.205, 0.3621, 0.6013], ["N", "2i", 0.2396, 0.7115, 0.4683], ["N", "2i", 0.237, 0.1433, 0.988], ["N", "2i", 0.2472, 0.1371, 0.6], ["N", "2i", 0.3538, 0.425, 0.3322], ["N", "2i", 0.4038, 0.5762, 0.1896]], "relaxed_in": "r²SCAN+rVV10", "before_relaxation": {"source": "a calculated one from the Materials Cloud three-dimensional crystals database, as copied in the data set Massive Atomic Diversity", "space_group": "P-1", "cell": {"a": 6.71, "b": 6.725, "c": 9.083, "alpha": 72.53, "beta": 69.86, "gamma": 67.33}, "sites": [["C", "2i", 0.2174, 0.127, 0.144], ["C", "2i", 0.2628, 0.4853, 0.4672], ["H", "2i", 0.1189, 0.0722, 0.6517], ["H", "2i", 0.1347, 0.3905, 0.7109], ["H", "2i", 0.1636, 0.7356, 0.5851], ["H", "2i", 0.2932, 0.792, 0.3727], ["H", "2i", 0.3023, 0.5994, 0.119], ["H", "2i", 0.344, 0.2622, 0.328], ["H", "2i", 0.3857, 0.0314, 0.6408], ["H", "2i", 0.3965, 0.0813, 0.8978], ["H", "2i", 0.4276, 0.5173, 0.8705], ["O", "2i", 0.3709, 0.0403, 0.2179], ["N", "2i", 0.0051, 0.7802, 0.7951], ["N", "2i", 0.0485, 0.2473, 0.95], ["N", "2i", 0.0994, 0.7088, 0.9181], ["N", "2i", 0.2007, 0.3449, 0.6009], ["N", "2i", 0.2373, 0.6878, 0.4748], ["N", "2i", 0.2463, 0.1448, 0.985], ["N", "2i", 0.2538, 0.1275, 0.592], ["N", "2i", 0.3494, 0.4138, 0.3289], ["N", "2i", 0.4098, 0.5577, 0.1889]]}}, "values": {"formation_energy_eV_per_atom": -0.144, "energy_above_hull_meV_per_atom": 208, "cohesive_energy_eV_per_atom": 4.07, "band_gap_eV": 4.46, "gap_is_direct": false, "least_direct_gap_eV": 4.47, "density_g_per_cm3": 1.72, "volume_Å3_per_atom": 8.07, "magnetic_order": "none", "covalent_groups_of_non_metals_per_formula_unit": {"CHN4O": 1, "CH8N5": 1}, "dimensions_of_bonding": 0, "is_polar": false, "nearest_neighbours_Å": {"H–N": 1.01, "C–O": 1.27, "N–N": 1.29, "C–N": 1.33}, "neighbours": {"C1": "1 O at 1.27 Å and 2 N at 1.35 and 1.36 Å", "C2": "3 N (2 at 1.33 and 1 at 1.34 Å)", "H1, H2 and H5": "1 N at 1.01 to 1.02 Å, facing 1 N at 2.25 to 2.34 Å (N–H···N 131 to 161°)", "H3": "1 N at 1.02 Å, facing 1 N at 1.98 Å (N–H···N 161°)", "H4 and H6": "1 N at 1.02 Å, facing 1 O at 1.91 to 1.93 Å (N–H···O 148 to 166°)", "H7": "1 N at 1.02 Å, facing 1 O at 2.15 Å (N–H···O 162°)", "H8": "1 N at 1.04 Å, facing 1 O at 1.72 Å (N–H···O 172°)", "H9": "1 N at 1.02 Å, facing 1 N at 2.10 Å (N–H···N 160°)", "O": "1 C at 1.27 Å", "N1": "1 N at 1.35 Å and 1 C at 1.35 Å (N–N–C 106°)", "N2 and N3": "2 N at 1.29 to 1.35 Å (107 to 111° apart)", "N4, N6 and N8": "1 H at 1.02 to 1.04 Å, 1 C at 1.33 to 1.36 Å and 1 N at 1.34 to 1.40 Å (C–N–N 109 to 119°)", "N5": "2 H at 1.02 Å (122° apart) and 1 C at 1.33 Å", "N7 and N9": "2 H at 1.01 to 1.02 Å (109 to 110° apart) and 1 N at 1.40 Å"}, "lowest_mixture_of_other_formulas": [{"formula": "C3H6N6", "space_group": "P2_1/c", "share_of_atoms": 0.357, "formation_energy_eV_per_atom": -0.23}, {"formula": "NH4CH2O2N", "space_group": "Ibam", "share_of_atoms": 0.262, "formation_energy_eV_per_atom": -0.731, "structure_is_from": "the Materials Project"}, {"formula": "N2", "space_group": "P4_2/mnm", "share_of_atoms": 0.191, "formation_energy_eV_per_atom": -0.047, "structure_is_from": "the Materials Project"}, {"formula": "NH3", "space_group": "P2_13", "share_of_atoms": 0.191, "formation_energy_eV_per_atom": -0.365, "structure_is_from": "the Materials Project"}], "energy_above_that_mixture_meV_per_atom": 208}, "notes_on_the_results": {"notes": ["DFT reaches this structure both by itself and after a learned potential has taken the relaxation's first steps. No distortion of lower symmetry was looked for, except any that an order of spins or orbitals brings, so the crystal may be unstable against one.", "The strongest bonds, judged by their lengths, form separate CH₈N₅ and CHON₄ groups, and the shortest contact between those is H–O at 1.72 Å. That joins two of one kind of part, and not parts of different kinds. Between atoms other than H it is O–N at 2.75 Å.", "No moments survive from a start with parallel spins.", "The band gap is indirect, from the zone-boundary point k = (0, 0.5, 0.5) to the zone-boundary point k = (0.5, 0.5, 0). The least direct gap lies at the zone-boundary point k = (0.5, 0, 0.5). Here k is in the reciprocal axes of the conventional cell."]}, "run_times": {"relaxation_and_ground_state": ["The learned potential PET-MAD, first guess at the structure, which DFT may not use (42 atoms): 29 s on 4 vCPUs (AMD EPYC).", "r²SCAN+rVV10 single point, 2 runs (42 atoms, 36 k-points, spin-polarised): 7 s each on 16 vCPUs (AMD EPYC).", "r²SCAN+rVV10 relaxation, 4 runs (42 atoms): from 10 s (18 k-points, 11 steps) to 20 s (36 k-points, 15 steps) on 16 vCPUs, summing to 54 s.", "r²SCAN+rVV10 single point with band energies, 2 runs (42 atoms, 36 k-points): 11 s (bands at 131 k-points) and 19 s (bands at 67 k-points) on 16 vCPUs.", "Together these used 28 vCPU-minutes."]}}